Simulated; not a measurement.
{"formula": "MnFeRh6", "space_group": "P4/mmm", "property": "Bader charges", "method": {"name": "r²SCAN, with Bader's analysis of the density", "program": "our DFT code", "known_error": "In our tests on over 100 crystals, our DFT code's and VASP's mean charges of an element differed by 0.01 e in the median, and by about 0.3 e at most, in perchlorates, where our DFT code's match a calculation with all the electrons."}, "notes": ["Sites are numbered by element in the order of the structure's list, and are given only where an element's atoms differ by 0.05 e or more.", "A Bader charge is not an oxidation state: in a salt it's usually smaller, and in an alloy it also counts how the atoms share the space.", "Our own script averages the atoms' charges, and gives any maximum of the density on a bond between two like atoms of a non-metal or metalloid to those atoms.", "Electrons between the atoms, as in an electride, count as an atom's unless the density has a maximum there.", "The remaining notes are on the crystal's structure and ground state.", "r²SCAN puts the magnetic metals Cr, Fe and Co too low in energy beside many of their compounds, so one that has been made can seem unstable, most of all where that element is among its competing phases.", "r²SCAN can give a metal moments that are too large, or that the real one lacks, and can choose the wrong order."], "structure": {"cell": {"a": 3.786, "c": 7.584}, "sites": [["Mn", "1a", 0, 0, 0], ["Fe", "1b", 0, 0, 0.5], ["Rh", "1c", 0.5, 0.5, 0], ["Rh", "1d", 0.5, 0.5, 0.5], ["Rh", "4i", 0, 0.5, 0.253]], "relaxed_in": "r²SCAN", "starting_structure": "a calculated one from the Alexandria database"}, "values": {"mean_charges_e": {"Mn": 0.92, "Fe": 0.79, "Rh": -0.28}, "charges_of_unlike_sites_e": {"Rh1": -0.32, "Rh2": -0.24, "Rh3": -0.29}, "mean_basin_volumes_Å3": {"Mn": 9.8, "Fe": 9.8, "Rh": 14.8}}, "ground_state": {"method": "r²SCAN", "program": "our DFT code", "energy_above_hull_meV_per_atom": 20, "magnetic_order": "ferrimagnetic"}, "run_times": {"this_property": ["Our DFT code, r²SCAN single point with Bader charges (8 atoms, 810 k-points, spin-polarised): 91 s on 4 vCPUs (AMD EPYC)."]}}